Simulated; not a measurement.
{"formula": "Mg4RhPd2Au", "space_group": "R-3m", "property": "Bader charges", "method": {"name": "r²SCAN, with Bader's analysis of the density", "program": "our DFT code", "known_error": "In our tests on over 100 crystals, our DFT code's and VASP's mean charges of an element differed by 0.01 e in the median, and by about 0.3 e at most, in perchlorates, where our DFT code's match a calculation with all the electrons."}, "notes": ["A Bader charge is not an oxidation state: in a salt it's usually smaller, and in an alloy it also counts how the atoms share the space.", "Our own script averages the atoms' charges, and gives any maximum of the density on a bond between two like atoms of a non-metal or metalloid to those atoms.", "Electrons between the atoms, as in an electride, count as an atom's unless the density has a maximum there.", "The values leave out spin–orbit coupling."], "values": {"mean_charges_e": {"Mg": 1.59, "Rh": -1.8, "Pd": -1.41, "Au": -1.75}, "mean_basin_volumes_Å3": {"Mg": 5.4, "Rh": 26.8, "Pd": 24.7, "Au": 28.5}}, "structure": {"cell": {"a": 4.469, "c": 21.919}, "sites": [["Mg", "6c", 0, 0, 0.1217], ["Mg", "6c", 0, 0, 0.3722], ["Rh", "3a", 0, 0, 0], ["Pd", "6c", 0, 0, 0.2495], ["Au", "3b", 0, 0, 0.5]], "relaxed_in": "r²SCAN", "starting_structure": "a calculated one from the Alexandria database"}, "ground_state": {"method": "r²SCAN", "program": "our DFT code", "energy_above_hull_meV_per_atom": 24, "magnetic_order": "none"}, "run_times": {"this_property": ["Our DFT code, r²SCAN single point with Bader charges (8 atoms, 864 k-points): 17 s on 4 vCPUs (AMD EPYC)."]}}